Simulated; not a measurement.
{"pair": "Co–Os", "atomic_numbers": [27, 76], "series": ["Short-range repulsion between Co and another atom", "Short-range repulsion between Os and another atom"], "about": "The energy of two neutral atoms as they're pushed together, over that of the separate atoms in the same method. It sets how an ion scatters and slows in plasma etching, sputtering and implantation. Each value is that of the lowest electronic state found with the nuclei at rest. A real collision can be too fast to stay in that state, and can eject electrons, and in a solid the neighbours change the last few eV.", "method": "All-electron calculations in PySCF, spin-unrestricted, with scalar relativity (spin-free X2C), Gaussian nuclei, density fitting and no spin–orbit coupling. The basis is Dyall's uncontracted all-electron triple-zeta one, to which we added even-tempered diffuse functions, and d and f functions in its gaps. It has no counterpoise correction. Of the functionals, r²SCAN is the main one, and only ωB97M-V has a term for dispersion.", "search": "At each distance r²SCAN searched the spins and the numbers of filled σ, π, δ and φ orbitals, in the like double-zeta basis, with real orbitals and the symmetry C2v. It moved one electron at a time, tried the neighbouring distances' configurations and orbitals, and tried opposite spins on the two atoms. The other methods ranked up to twelve of its configurations within 2 eV of its lowest, in that basis. Its own lowest few and each of theirs were then run in the triple-zeta basis, where each method gives its lowest. They all start from r²SCAN's orbitals, so they can miss a state that it puts higher or lacks, as where Hartree–Fock would part the two spins further, or slide into another of the same symmetry. No solution's stability was tested, so one may be a saddle point, and too high. For each free atom, up to eight within 2 eV were run in every method. A d-block atom was also run from every high-spin filling of its s and d orbitals, and of their hybrids. Under about 100 eV, Hartree–Fock then made a like search of its own for the pair, and gives the lower of its two results. MP2 and CCSD(T) weren't run on that search's states.", "correlated_methods": "CCSD(T) is unrestricted MP2 in the triple-zeta basis, plus the difference between CCSD(T) and MP2 in the double-zeta one, without its highest empty orbitals. For the pair it's the lowest over the configurations that are lowest in r²SCAN, ωB97M-V or MP2. A run with an amplitude over 0.6 has broken down, and isn't counted, for the pair or for an atom. CCSD(T) also needs the same Hartree–Fock determinant in both bases. So under 100 eV it isn't given where a jump in the difference between their MP2 correlation energies suggests otherwise, as at about 0.2% of points. MP2 and CCSD(T) correlate the outer 17 of the 103 electrons, and are given only at distances where a gap still lies between those and the rest. In MP2 tests of four heavy pairs that freeze shallow shells, that raised the repulsion by up to 4% at 20 to 110 eV, and by up to 16% at a few eV.", "formulas": "ZBL, Kr–C and Molière aren't calculations of this pair. They're the general screened Coulomb formulas that simulators of sputtering and implantation use, with the last two on Firsov's screening length, as in SDTrimSP's manual (Mutzke et al., report IPP 2019-02).", "numerical_checks": "A sample of 89 pairs was searched again, about twice as widely. Atoms with open d shells are the hardest to search, and there is one such atom in 39 of those pairs, and two in 14. Of the sample's 1845 distances, the second search was over 0.05 eV lower at 5 (at worst by 0.08 eV, for Mg–La at 2.2 Å, or 4% of its energy of 2.11 eV), and the first at 4 (at worst by 0.12 eV, for Br–Zr at 2 Å, or 7.1% of its energy of -1.67 eV). At 24 test geometries of 12 pairs, a much finer grid, exact integrals on the same density, and dropping fewer nearly dependent functions each moved r²SCAN's repulsion by at most 0.004 eV, and at most 0.7%.", "lab_check": "This sort of pair hasn't been checked against measurements, which we have only for pairs of noble gases. Pairs of noble gases missed our check against 26 curves of 14 pairs, which were fitted to the scattering of fast beams between 1954 and 1974, and mostly come from one review (Leonas, Sov. Phys. Usp. 15, 266 (1973)). At the middles of those curves, from 0.4 to 78 eV, r²SCAN's closest approach is off by a mean 5.4% (the mark was 5%, the signed mean is +3.7% and the worst 13%), CCSD(T)'s by 5.4% and the ZBL formula's by 9.7%. In its changes between pairs, of a mean 0.61 Å, r²SCAN is off by 21% (the mark was a third), with the right sign in 219 of the 222 over 0.1 Å.", "doubts": ["CCSD(T) puts the free Co atom's configuration that is lowest in r²SCAN 0.7 eV over another. So the two methods' curves end in unlike atoms, and r²SCAN's last few eV are less sure, as are the formulas' errors against them.", "All the methods lack spin–orbit coupling, which is strong in Os. In rough tests of six pairs with W, Pt, Pb or Bi (smeared r²SCAN without spin, in the double-zeta basis), it raised the repulsion by 8 to 48% at 2 to 5 eV, and moved it by up to 5% near 35 eV, and by at most 0.6% over 200 eV. So the last few eV are probably too low, and the free atom's spin needn't be the real one's.", "Some of these results are doubtful; see the notes after them."], "free_atoms_in_r²SCAN": {"Co": {"spin": 3, "highest_filled_level_eV": -4.22}, "Os": {"spin": 4, "highest_filled_level_eV": -5.02}}, "energies_eV": [{"distance_Å": 0.35, "r²SCAN": 7346.4, "LDA": 7328.2, "PBE0": 7342.4, "ωB97M-V": 7346.4, "Hartree–Fock": 7353.5, "MP2": 7347.7, "CCSD(T)": 7349.1, "ZBL": 8080.5, "Kr–C": 7407.5, "Molière": 8340.6}, {"distance_Å": 0.4, "r²SCAN": 4956.3, "LDA": 4942.2, "PBE0": 4953.2, "ωB97M-V": 4956.5, "Hartree–Fock": 4959.6, "ZBL": 5584.6, "Kr–C": 5082.3, "Molière": 5983.6}, {"distance_Å": 0.45, "r²SCAN": 3458.7, "LDA": 3447.3, "PBE0": 3456.6, "ωB97M-V": 3459.6, "Hartree–Fock": 3462.4, "ZBL": 3968.1, "Kr–C": 3580.0, "Molière": 4385.4}, {"distance_Å": 0.5, "r²SCAN": 2480.2, "LDA": 2470.6, "PBE0": 2478.8, "ωB97M-V": 2481.6, "Hartree–Fock": 2484.4, "ZBL": 2883.7, "Kr–C": 2577.5, "Molière": 3264.9}, {"distance_Å": 0.6, "r²SCAN": 1328.3, "LDA": 1321.0, "PBE0": 1327.9, "ωB97M-V": 1330.2, "Hartree–Fock": 1334.4, "ZBL": 1605.0, "Kr–C": 1407.6, "Molière": 1870.9}, {"distance_Å": 0.7, "r²SCAN": 718.3, "LDA": 713.0, "PBE0": 718.2, "ωB97M-V": 720.0, "Hartree–Fock": 722.7, "ZBL": 941.5, "Kr–C": 810.6, "Molière": 1105.7}, {"distance_Å": 0.8, "r²SCAN": 400.2, "LDA": 396.2, "PBE0": 400.4, "ωB97M-V": 401.8, "Hartree–Fock": 404.7, "ZBL": 574.3, "Kr–C": 485.1, "Molière": 667.7}, {"distance_Å": 0.9, "r²SCAN": 230.4, "LDA": 226.8, "PBE0": 230.7, "ωB97M-V": 231.9, "Hartree–Fock": 235.6, "MP2": 231.9, "CCSD(T)": 233.0, "ZBL": 361.3, "Kr–C": 298.6, "Molière": 409.7}, {"distance_Å": 1.0, "r²SCAN": 135.0, "LDA": 131.5, "PBE0": 135.5, "ωB97M-V": 136.5, "Hartree–Fock": 141.4, "MP2": 135.8, "CCSD(T)": 137.4, "ZBL": 233.2, "Kr–C": 187.7, "Molière": 254.6}, {"distance_Å": 1.1, "r²SCAN": 79.19, "LDA": 75.48, "PBE0": 79.54, "ωB97M-V": 80.37, "Hartree–Fock": 86.64, "MP2": 78.78, "CCSD(T)": 80.98, "ZBL": 154.0, "Kr–C": 119.8, "Molière": 159.8}, {"distance_Å": 1.2, "r²SCAN": 45.71, "LDA": 42.07, "PBE0": 46.23, "ωB97M-V": 46.99, "Hartree–Fock": 54.28, "MP2": 44.42, "CCSD(T)": 47.36, "ZBL": 103.7, "Kr–C": 77.39, "Molière": 101.1}, {"distance_Å": 1.3, "r²SCAN": 25.88, "LDA": 22.3, "PBE0": 26.58, "ωB97M-V": 27.3, "Hartree–Fock": 35.36, "MP2": 23.72, "CCSD(T)": 27.39, "ZBL": 71.09, "Kr–C": 50.46, "Molière": 64.45}, {"distance_Å": 1.4, "r²SCAN": 14.27, "LDA": 10.74, "PBE0": 15.13, "ωB97M-V": 15.85, "Hartree–Fock": 24.56, "MP2": 11.39, "CCSD(T)": 15.66, "ZBL": 49.56, "Kr–C": 33.15, "Molière": 41.32}, {"distance_Å": 1.5, "r²SCAN": 7.371, "LDA": 4.046, "PBE0": 8.548, "ωB97M-V": 9.293, "Hartree–Fock": 17.26, "MP2": 4.285, "CCSD(T)": 8.867, "ZBL": 35.08, "Kr–C": 21.91, "Molière": 26.63}, {"distance_Å": 1.6, "r²SCAN": 2.744, "LDA": 0.007, "PBE0": 4.383, "ωB97M-V": 5.355, "Hartree–Fock": 12.22, "MP2": 0.837, "CCSD(T)": 4.673, "ZBL": 25.17, "Kr–C": 14.56, "Molière": 17.24}, {"distance_Å": 1.8, "r²SCAN": -1.579, "LDA": -4.186, "PBE0": -0.149, "ωB97M-V": 0.777, "Hartree–Fock": 5.236, "MP2": 0.202, "CCSD(T)": -0.076, "ZBL": 13.43, "Kr–C": 6.505, "Molière": 7.304}, {"distance_Å": 2.0, "r²SCAN": -2.794, "LDA": -5.179, "PBE0": -1.58, "ωB97M-V": -0.731, "Hartree–Fock": 2.007, "MP2": -1.737, "CCSD(T)": -1.545, "ZBL": 7.45, "Kr–C": 2.945, "Molière": 3.133}], "closest_approach": {"about": "The turning point of a head-on collision with that energy in the centre-of-mass frame, by interpolating each method's energies.", "values": [{"energy_eV": 1, "distance_Å": {"r²SCAN": 1.657, "LDA": 1.57, "PBE0": 1.725, "ωB97M-V": 1.783, "MP2": 1.586, "CCSD(T)": 1.731, "ZBL": 2.756, "Kr–C": 2.277, "Molière": 2.274}, "formulas'_errors_in_%_of_r²SCAN's_distance": {"ZBL": 66.4, "Kr–C": 37.4, "Molière": 37.2}, "of_the_methods_but_Hartree–Fock": {"spread_in_%_of_r²SCAN's_distance": 12.8, "against_ZBL": "all stop the atoms closer together"}}, {"energy_eV": 3, "distance_Å": {"r²SCAN": 1.593, "LDA": 1.522, "PBE0": 1.643, "ωB97M-V": 1.679, "Hartree–Fock": 1.919, "MP2": 1.526, "CCSD(T)": 1.651, "ZBL": 2.33, "Kr–C": 1.995, "Molière": 2.01}, "formulas'_errors_in_%_of_r²SCAN's_distance": {"ZBL": 46.3, "Kr–C": 25.3, "Molière": 26.2}, "of_the_methods_but_Hartree–Fock": {"spread_in_%_of_r²SCAN's_distance": 9.9, "against_ZBL": "all stop the atoms closer together"}}, {"energy_eV": 10, "distance_Å": {"r²SCAN": 1.457, "LDA": 1.409, "PBE0": 1.473, "ωB97M-V": 1.486, "Hartree–Fock": 1.651, "MP2": 1.415, "CCSD(T)": 1.479, "ZBL": 1.899, "Kr–C": 1.693, "Molière": 1.726}, "formulas'_errors_in_%_of_r²SCAN's_distance": {"ZBL": 30.3, "Kr–C": 16.2, "Molière": 18.5}, "of_the_methods_but_Hartree–Fock": {"spread_in_%_of_r²SCAN's_distance": 5.3, "against_ZBL": "all stop the atoms closer together"}}, {"energy_eV": 30, "distance_Å": {"r²SCAN": 1.274, "LDA": 1.255, "PBE0": 1.278, "ωB97M-V": 1.283, "Hartree–Fock": 1.344, "MP2": 1.264, "CCSD(T)": 1.283, "ZBL": 1.547, "Kr–C": 1.424, "Molière": 1.473}, "formulas'_errors_in_%_of_r²SCAN's_distance": {"ZBL": 21.4, "Kr–C": 11.7, "Molière": 15.6}, "of_the_methods_but_Hartree–Fock": {"spread_in_%_of_r²SCAN's_distance": 2.3, "against_ZBL": "all stop the atoms closer together"}}, {"energy_eV": 100, "distance_Å": {"r²SCAN": 1.056, "LDA": 1.05, "PBE0": 1.057, "ωB97M-V": 1.059, "Hartree–Fock": 1.07, "MP2": 1.057, "CCSD(T)": 1.06, "ZBL": 1.209, "Kr–C": 1.141, "Molière": 1.202}, "formulas'_errors_in_%_of_r²SCAN's_distance": {"ZBL": 14.5, "Kr–C": 8.0, "Molière": 13.8}, "of_the_methods_but_Hartree–Fock": {"spread_in_%_of_r²SCAN's_distance": 1.0, "against_ZBL": "all stop the atoms closer together"}}, {"energy_eV": 300, "distance_Å": {"r²SCAN": 0.852, "LDA": 0.849, "PBE0": 0.852, "ωB97M-V": 0.853, "Hartree–Fock": 0.855, "ZBL": 0.942, "Kr–C": 0.899, "Molière": 0.965}, "formulas'_errors_in_%_of_r²SCAN's_distance": {"ZBL": 10.6, "Kr–C": 5.6, "Molière": 13.3}, "of_the_methods_but_Hartree–Fock": {"spread_in_%_of_r²SCAN's_distance": 0.4, "against_ZBL": "all stop the atoms closer together"}}, {"energy_eV": 1000, "distance_Å": {"r²SCAN": 0.646, "LDA": 0.645, "PBE0": 0.646, "ωB97M-V": 0.646, "Hartree–Fock": 0.647, "ZBL": 0.688, "Kr–C": 0.661, "Molière": 0.72}, "formulas'_errors_in_%_of_r²SCAN's_distance": {"ZBL": 6.6, "Kr–C": 2.4, "Molière": 11.4}, "of_the_methods_but_Hartree–Fock": {"spread_in_%_of_r²SCAN's_distance": 0.2, "against_ZBL": "all stop the atoms closer together"}}, {"energy_eV": 3000, "distance_Å": {"r²SCAN": 0.4711, "LDA": 0.4705, "PBE0": 0.471, "ωB97M-V": 0.4711, "Hartree–Fock": 0.4712, "ZBL": 0.4936, "Kr–C": 0.4765, "Molière": 0.515}, "formulas'_errors_in_%_of_r²SCAN's_distance": {"ZBL": 4.8, "Kr–C": 1.2, "Molière": 9.3}, "of_the_methods_but_Hartree–Fock": {"spread_in_%_of_r²SCAN's_distance": 0.1, "against_ZBL": "all stop the atoms closer together"}}]}, "momentum_transfer_cross_section": {"about": "The classical scattering integral of 1 − cos θ over the impact area, at that energy in the centre-of-mass frame, by our own quadrature. A calculated curve counts only where it's positive, so the pair's attraction is left out. The nuclear stopping is the energy that the moving atom loses to one at rest, integrated over the impact area, and so is that area times half its loss in a head-on collision. It's for the elements' mean masses, and leaves out electronic stopping.", "values": [{"energy_eV": 100, "area_Å²": {"r²SCAN": 3.97, "LDA": 3.91, "PBE0": 3.96, "ωB97M-V": 3.97, "MP2": 3.96, "CCSD(T)": 3.99, "ZBL": 5.32, "Kr–C": 4.68, "Molière": 5.13}, "formulas'_errors_in_%_of_r²SCAN's_area": {"ZBL": 34.1, "Kr–C": 18.0, "Molière": 29.2}, "nuclear_stopping": {"Co on Os": {"energy_in_the_laboratory_eV": 131, "eV_Å²": {"r²SCAN": 188.0, "ZBL": 252.0}}, "Os on Co": {"energy_in_the_laboratory_eV": 423, "eV_Å²": {"r²SCAN": 606.0, "ZBL": 812.0}}}}, {"energy_eV": 300, "area_Å²": {"r²SCAN": 2.65, "LDA": 2.64, "PBE0": 2.65, "ωB97M-V": 2.65, "ZBL": 3.29, "Kr–C": 2.99, "Molière": 3.4}, "formulas'_errors_in_%_of_r²SCAN's_area": {"ZBL": 24.3, "Kr–C": 12.8, "Molière": 28.2}, "nuclear_stopping": {"Co on Os": {"energy_in_the_laboratory_eV": 393, "eV_Å²": {"r²SCAN": 376.0, "ZBL": 468.0}}, "Os on Co": {"energy_in_the_laboratory_eV": 1268, "eV_Å²": {"r²SCAN": 1210.0, "ZBL": 1510.0}}}}, {"energy_eV": 1000, "area_Å²": {"r²SCAN": 1.56, "LDA": 1.56, "PBE0": 1.56, "ωB97M-V": 1.57, "ZBL": 1.82, "Kr–C": 1.68, "Molière": 1.97}, "formulas'_errors_in_%_of_r²SCAN's_area": {"ZBL": 16.3, "Kr–C": 7.1, "Molière": 26.1}, "nuclear_stopping": {"Co on Os": {"energy_in_the_laboratory_eV": 1310, "eV_Å²": {"r²SCAN": 740.0, "ZBL": 861.0}}, "Os on Co": {"energy_in_the_laboratory_eV": 4228, "eV_Å²": {"r²SCAN": 2390.0, "ZBL": 2780.0}}}}, {"energy_eV": 3000, "area_Å²": {"r²SCAN": 0.881, "LDA": 0.88, "PBE0": 0.881, "ωB97M-V": 0.882, "ZBL": 0.975, "Kr–C": 0.905, "Molière": 1.07}, "formulas'_errors_in_%_of_r²SCAN's_area": {"ZBL": 10.6, "Kr–C": 2.7, "Molière": 21.5}, "nuclear_stopping": {"Co on Os": {"energy_in_the_laboratory_eV": 3929, "eV_Å²": {"r²SCAN": 1250.0, "ZBL": 1380.0}}, "Os on Co": {"energy_in_the_laboratory_eV": 12684, "eV_Å²": {"r²SCAN": 4040.0, "ZBL": 4470.0}}}}]}, "electronic_states": {"about": "In r²SCAN. The screening is the energy as a share of the bare nuclei's repulsion. The spin is the excess of electrons with one spin over those with the other, or 2S. Where S² is well over S(S + 1), the determinant mixes several spin states, and its spin needn't be the true ground state's. Other methods' spins are given where their lowest configuration's differs. A dipole is positive if the second atom's end is. The next configuration's energy is over the lowest's, and is given only where one that was run lies within 1 eV. It has to differ in its numbers of σ, π, δ or φ electrons, or of doubly filled orbitals.", "values": [{"distance_Å": 0.35, "screening": 0.087, "electrons": "36 σ, 43 π, 20 δ, 4 φ", "spin": 1, "S²": 0.75, "highest_filled_level_eV": -6.01, "dipole_D": -2.25, "next_configuration_eV": 0.53, "starts_tried": 9}, {"distance_Å": 0.4, "screening": 0.0671, "electrons": "36 σ, 43 π, 20 δ, 4 φ", "spin": 1, "S²": 0.75, "highest_filled_level_eV": -4.4, "dipole_D": -0.41, "spin_in_other_methods": {"Hartree–Fock": 3}, "next_configuration_eV": 0.01, "starts_tried": 10}, {"distance_Å": 0.45, "screening": 0.0527, "electrons": "37 σ, 42 π, 20 δ, 4 φ", "spin": 3, "S²": 3.76, "highest_filled_level_eV": -4.9, "dipole_D": 0.99, "next_configuration_eV": 0.36, "starts_tried": 13}, {"distance_Å": 0.5, "screening": 0.042, "electrons": "37 σ, 42 π, 20 δ, 4 φ", "spin": 3, "S²": 3.76, "highest_filled_level_eV": -4.73, "dipole_D": 2.03, "next_configuration_eV": 0.78, "starts_tried": 14}, {"distance_Å": 0.6, "screening": 0.027, "electrons": "37 σ, 42 π, 20 δ, 4 φ", "spin": 3, "S²": 3.76, "highest_filled_level_eV": -4.47, "dipole_D": 4.43, "starts_tried": 17}, {"distance_Å": 0.7, "screening": 0.017, "electrons": "38 σ, 42 π, 19 δ, 4 φ", "spin": 3, "S²": 3.84, "highest_filled_level_eV": -4.99, "dipole_D": 0.43, "next_configuration_eV": 0.56, "starts_tried": 25}, {"distance_Å": 0.8, "screening": 0.0108, "electrons": "38 σ, 42 π, 19 δ, 4 φ", "spin": 3, "S²": 3.82, "highest_filled_level_eV": -4.75, "dipole_D": 0.41, "next_configuration_eV": 0.7, "starts_tried": 24}, {"distance_Å": 0.9, "screening": 0.00702, "electrons": "38 σ, 42 π, 19 δ, 4 φ", "spin": 3, "S²": 3.86, "highest_filled_level_eV": -4.65, "dipole_D": 0.41, "next_configuration_eV": 0.52, "starts_tried": 26}, {"distance_Å": 1.0, "screening": 0.00457, "electrons": "38 σ, 42 π, 19 δ, 4 φ", "spin": 3, "S²": 3.88, "highest_filled_level_eV": -4.52, "dipole_D": 0.5, "spin_in_other_methods": {"LDA": 1, "PBE0": 1, "ωB97M-V": 1, "CCSD(T)": 1}, "next_configuration_eV": 0.18, "starts_tried": 23}, {"distance_Å": 1.1, "screening": 0.00295, "electrons": "39 σ, 40 π, 20 δ, 4 φ", "spin": 1, "S²": 0.76, "highest_filled_level_eV": -3.91, "dipole_D": -0.46, "next_configuration_eV": 0.04, "starts_tried": 19}, {"distance_Å": 1.2, "screening": 0.00186, "electrons": "39 σ, 40 π, 20 δ, 4 φ", "spin": 1, "S²": 0.76, "highest_filled_level_eV": -3.96, "dipole_D": -0.37, "next_configuration_eV": 0.26, "starts_tried": 37}, {"distance_Å": 1.3, "screening": 0.00114, "electrons": "39 σ, 40 π, 20 δ, 4 φ", "spin": 1, "S²": 0.76, "highest_filled_level_eV": -4.01, "dipole_D": -0.24, "next_configuration_eV": 0.35, "starts_tried": 33}, {"distance_Å": 1.4, "screening": 0.000676, "electrons": "39 σ, 40 π, 20 δ, 4 φ", "spin": 1, "S²": 0.76, "highest_filled_level_eV": -4.08, "dipole_D": -0.14, "next_configuration_eV": 0.26, "starts_tried": 35}, {"distance_Å": 1.5, "screening": 0.000374, "electrons": "39 σ, 42 π, 18 δ, 4 φ", "spin": 5, "S²": 8.79, "highest_filled_level_eV": -4.5, "dipole_D": 0.65, "spin_in_other_methods": {"LDA": 1, "PBE0": 1, "ωB97M-V": 1, "MP2": 1, "CCSD(T)": 1}, "next_configuration_eV": 0.05, "starts_tried": 43}, {"distance_Å": 1.6, "screening": 0.000149, "electrons": "39 σ, 42 π, 18 δ, 4 φ", "spin": 5, "S²": 8.79, "highest_filled_level_eV": -4.55, "dipole_D": 0.32, "spin_in_other_methods": {"ωB97M-V": 3, "MP2": 1}, "next_configuration_eV": 0.38, "starts_tried": 41}, {"distance_Å": 1.8, "screening": -9.62e-05, "electrons": "39 σ, 42 π, 18 δ, 4 φ", "spin": 5, "S²": 8.81, "highest_filled_level_eV": -4.68, "dipole_D": -0.39, "spin_in_other_methods": {"Hartree–Fock": 7}, "next_configuration_eV": 0.64, "starts_tried": 37}, {"distance_Å": 2.0, "screening": -0.000189, "electrons": "39 σ, 42 π, 18 δ, 4 φ", "spin": 5, "S²": 8.82, "highest_filled_level_eV": -4.07, "dipole_D": -1.09, "spin_in_other_methods": {"Hartree–Fock": 7}, "next_configuration_eV": 0.37, "starts_tried": 52}]}, "convergence_with_the_basis": [{"distance_Å": 0.45, "r²SCAN_eV": {"double_zeta": 3503.4, "triple_zeta": 3458.7, "quadruple_zeta": 3454.8}, "triple_over_quadruple_in_%": 0.1}, {"distance_Å": 0.9, "r²SCAN_eV": {"double_zeta": 235.1, "triple_zeta": 230.4, "quadruple_zeta": 229.5}, "triple_over_quadruple_in_%": 0.4}, {"distance_Å": 1.3, "r²SCAN_eV": {"double_zeta": 26.7, "triple_zeta": 25.88, "quadruple_zeta": 25.64}, "triple_over_quadruple_in_%": 0.9}, {"distance_Å": 1.6, "r²SCAN_eV": {"double_zeta": 2.9, "triple_zeta": 2.744, "quadruple_zeta": 2.734}, "triple_over_quadruple_in_%": 0.4}], "against_VASP": {"about": "How close VASP's PAW files can come. These are other runs than those above: r²SCAN without spin and with Fermi smearing of 0.3 eV, for the pair and its atoms, so that both codes treat spin and occupations alike. The values are free energies. VASP had its PBE-made files, a cubic box of 11 Å and the stated cutoff. Its error is against PySCF with all electrons, and includes those of its frozen cores, its overlapping spheres, its cutoff and its box, and that of PySCF's basis. The box's reached 3.5% in tests with Cs, at 3 eV. VASP's error is given as a percentage only where the all-electron repulsion is over 3 eV. A null is a run that didn't converge or finish, as VASP's may not where its spheres overlap far.", "values": [{"distance_Å": 1.0, "all_electrons_eV": 131.4, "VASP_eV": {"Co and Os at 400 eV": 59.21, "Co_pv and Os_pv at 400 eV": 179.5, "Co_sv_GW and Os_sv_GW at 900 eV": 171.7}, "error_in_%": {"Co and Os at 400 eV": -54.9, "Co_pv and Os_pv at 400 eV": 36.6, "Co_sv_GW and Os_sv_GW at 900 eV": 30.6}}, {"distance_Å": 1.1, "all_electrons_eV": 75.43, "VASP_eV": {"Co and Os at 400 eV": 34.68, "Co_pv and Os_pv at 400 eV": 107.1, "Co_sv_GW and Os_sv_GW at 900 eV": 96.0}, "error_in_%": {"Co and Os at 400 eV": -54.0, "Co_pv and Os_pv at 400 eV": 41.9, "Co_sv_GW and Os_sv_GW at 900 eV": 27.3}}, {"distance_Å": 1.2, "all_electrons_eV": 42.09, "VASP_eV": {"Co and Os at 400 eV": 20.24, "Co_pv and Os_pv at 400 eV": 62.41, "Co_sv_GW and Os_sv_GW at 900 eV": 51.52}, "error_in_%": {"Co and Os at 400 eV": -51.9, "Co_pv and Os_pv at 400 eV": 48.3, "Co_sv_GW and Os_sv_GW at 900 eV": 22.4}}, {"distance_Å": 1.3, "all_electrons_eV": 22.29, "VASP_eV": {"Co and Os at 400 eV": 11.78, "Co_pv and Os_pv at 400 eV": 34.85, "Co_sv_GW and Os_sv_GW at 900 eV": 26.26}, "error_in_%": {"Co and Os at 400 eV": -47.1, "Co_pv and Os_pv at 400 eV": 56.4, "Co_sv_GW and Os_sv_GW at 900 eV": 17.8}}, {"distance_Å": 1.4, "all_electrons_eV": 10.58, "VASP_eV": {"Co and Os at 400 eV": 6.195, "Co_pv and Os_pv at 400 eV": 17.99, "Co_sv_GW and Os_sv_GW at 900 eV": 12.26}, "error_in_%": {"Co and Os at 400 eV": -41.5, "Co_pv and Os_pv at 400 eV": 69.9, "Co_sv_GW and Os_sv_GW at 900 eV": 15.9}}, {"distance_Å": 1.5, "all_electrons_eV": 3.677, "VASP_eV": {"Co and Os at 400 eV": 2.06, "Co_pv and Os_pv at 400 eV": 7.859, "Co_sv_GW and Os_sv_GW at 900 eV": 4.469}, "error_in_%": {"Co and Os at 400 eV": -44.0, "Co_pv and Os_pv at 400 eV": 113.7, "Co_sv_GW and Os_sv_GW at 900 eV": 21.6}}, {"distance_Å": 1.6, "all_electrons_eV": -0.398, "VASP_eV": {"Co and Os at 400 eV": -0.939, "Co_pv and Os_pv at 400 eV": 1.891, "Co_sv_GW and Os_sv_GW at 900 eV": 0.012}}, {"distance_Å": 1.8, "all_electrons_eV": -4.075, "VASP_eV": {"Co and Os at 400 eV": -4.124, "Co_pv and Os_pv at 400 eV": -3.419, "Co_sv_GW and Os_sv_GW at 900 eV": -3.958}}, {"distance_Å": 2.0, "all_electrons_eV": null, "VASP_eV": {"Co and Os at 400 eV": -4.878, "Co_pv and Os_pv at 400 eV": -4.717, "Co_sv_GW and Os_sv_GW at 900 eV": -4.867}}, {"distance_Å": 2.2, "all_electrons_eV": -4.609, "VASP_eV": {"Co and Os at 400 eV": -4.566, "Co_pv and Os_pv at 400 eV": -4.537, "Co_sv_GW and Os_sv_GW at 900 eV": -4.586}}]}, "notes_on_the_results": {"doubts": ["At 1.6, 1.8, 2 Å a coupled-cluster amplitude is over 0.25, so one determinant describes the pair poorly, and MP2 and CCSD(T) are less sure there.", "At 1.3, 1.4, 1.5, 1.6 Å MP2 is over 1.5 eV and over 10% from CCSD(T), so its second order isn't enough there."]}, "run_times": ["a free atom's levels in PySCF, in r²SCAN and then Hartree–Fock, to choose its frozen core, 2 runs (1 atoms): 7 to 20 s each on 16 vCPUs (AMD EPYC).", "all-electron runs of a free atom in PySCF: a search of its configurations in r²SCAN, and then LDA, PBE0, ωB97M-V, Hartree–Fock, MP2 and CCSD(T), 2 runs (1 atoms): 96 to 340 s each on 16 vCPUs (Intel Xeon).", "all-electron runs of the pair at each distance in PySCF: a search of its configurations in r²SCAN, and then LDA, PBE0, ωB97M-V, Hartree–Fock, MP2 and CCSD(T) (2 atoms): 13,208 s on 32 vCPUs (AMD EPYC).", "a search of the pair's configurations, in all-electron Hartree–Fock in PySCF (2 atoms): 5,301 s on 32 vCPUs (AMD EPYC).", "all-electron runs of a free atom in PySCF, from each high-spin filling of its s and d orbitals: r²SCAN, LDA, PBE0, ωB97M-V, Hartree–Fock, MP2 and CCSD(T), 2 runs (1 atoms): 125 to 631 s each on 16 vCPUs (AMD EPYC).", "all-electron r²SCAN single points without spin in PySCF, of the pair and its atoms (2 atoms): 353 s on 16 vCPUs (AMD EPYC)."]}